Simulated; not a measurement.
{"formula": "Ca2CoRhO6", "space_group": "P-1", "property": "electric field gradients and quadrupole couplings", "method": {"name": "r²SCAN+U (U = 2.3 eV on Co)", "program": "dft", "known_error": "In our tests on 74 crystals, none a known magnet or with a U, 83 quadrupole couplings lay typically 10% from the measured ones, but small ones can be far off, and in four salts with nearly degenerate d orbitals Fe's Mössbauer splittings were mostly 1.6 to 3 times too large."}, "notes": ["The gradients are for atoms at rest. Vzz is the tensor's principal value of largest size. A coupling is the size of eQVzz/h, for the isotope's tabulated quadrupole moment Q (Stone, IAEA, INDC(NDS)-0833, 2021). A site's number counts its element's sites in the structure's order.", "The remaining notes are on the crystal's structure and ground state.", "r²SCAN+U can choose the wrong magnetic order, or give one to a crystal that really has none."], "caution": "Some of these results are doubtful; see the notes after them.", "values": {"sites": {"Ca": {"Vzz_1e21_V_per_m2": -2.66, "asymmetry": 0.44, "isotope": "43Ca", "quadrupole_coupling_size_MHz": 2.63, "highest_NQR_line_MHz": 0.552}, "Co": {"Vzz_1e21_V_per_m2": 14.2, "asymmetry": 0.05, "Vzz_axis": "towards a neighbouring O", "isotope": "59Co", "quadrupole_coupling_size_MHz": 144, "highest_NQR_line_MHz": 30.8}, "Rh": {"Vzz_1e21_V_per_m2": -4.43, "asymmetry": 0.2}, "O1": {"Vzz_1e21_V_per_m2": 9.27, "asymmetry": 0.33, "isotope": "17O", "quadrupole_coupling_size_MHz": 5.74, "highest_NQR_line_MHz": 1.69}, "O2": {"Vzz_1e21_V_per_m2": 9.82, "asymmetry": 0.13, "isotope": "17O", "quadrupole_coupling_size_MHz": 6.08, "highest_NQR_line_MHz": 1.82}, "O3": {"Vzz_1e21_V_per_m2": 10.0, "asymmetry": 0.26, "isotope": "17O", "quadrupole_coupling_size_MHz": 6.21, "highest_NQR_line_MHz": 1.84}}}, "structure": {"cell": {"a": 5.363, "b": 5.408, "c": 5.385, "alpha": 119.54, "beta": 118.94, "gamma": 90.78}, "sites": [["Ca", "2i", 0.2643, 0.7653, 0.5172], ["Co", "1a", 0, 0, 0], ["Rh", "1e", 0.5, 0.5, 0], ["O", "2i", 0.1627, 0.6519, 0.9076], ["O", "2i", 0.3001, 0.1985, 0.0072], ["O", "2i", 0.3033, 0.2001, 0.5091]], "relaxed_in": "r²SCAN+U (U = 2.3 eV on Co)", "starting_structure": "a calculated one from the Alexandria database"}, "ground_state": {"method": "r²SCAN+U", "program": "dft", "energy_above_hull_meV_per_atom": 73, "magnetic_order": "antiferromagnetic", "kind_of_order_is_decided_in_this_method": false}, "notes_on_the_results": {"notes": ["By Löwdin's projections, Co's d orbitals hold 6.91 electrons, and dxy + dx²−y² − (dxz + dyz)/2 − dz² is +0.63, with z along the axis of Vzz. These counts move charge from anions to cations, so they compare only between sites with like neighbours, and to about 0.03 electron. A positive imbalance makes Vzz more positive, but uneven p orbitals, which aren't counted, often outweigh it.", "At Ca, Rh, O1, O2 and O3, a coarser mesh of k-points may change the gradient by up to a quarter, or by 0.04 × 10²¹ V/m² where it is small.", "The gradients are those of the magnetic state, whose order, uneven filling of the orbitals or slight distortion can give a site a gradient or an asymmetry that the structure's symmetry forbids. Where it makes a site's atoms differ, the largest is given. Vzz runs from −2.66 to −2.53 at Ca, from +8.72 to +9.27 at O1 and from +9.1 to +10.0 at O3. An NQR line leaves out the hyperfine field of that order, which would split it.", "The remaining notes are on the crystal's structure and ground state.", "The magnetic order is undecided, since the lowest states are too close to rank with confidence.", "In its magnetic order, a distortion shifts atoms by up to 0.02 Å, which is averaged out in the structure that is given.", "The electrons with a U may settle in several states, and this is the lowest that a search found in this cell.", "The crystal comes out as a metal with its U, which suits insulators: a U favours moments, and an order of charges or orbitals that would open a gap can be missed.", "The ground state leaves out spin–orbit coupling, which is strong on Rh, and can change or remove the moments, and with them the order and any gap."]}, "run_times": {"this_property": ["r²SCAN+U single point with electric field gradients, 2 runs (40 atoms, spin-polarised): 95 s (120 k-points) and 5.1 min (240 k-points) on 16 vCPUs (AMD EPYC).", "r²SCAN+U single point (40 atoms, 288 k-points, spin-polarised): 3.0 min on 32 vCPUs (AMD EPYC).", "Together these used 3.4 vCPU-hours."]}}